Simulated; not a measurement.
{"formula": "RbZnBe3F9", "space_group": "P-6c2", "property": "second-order optical susceptibility", "method": {"name": "r²SCAN perturbation theory to third order, for the electrons at low frequency with the ions held", "program": "The DFT code, with our own scripts for the figures over directions", "known_error": "In our tests on 17 crystals with gaps over 1.5 eV in r²SCAN, a main entry was typically 15% from the one measured with infrared light and at worst 3 times it, in NaNO₂, and small entries were far rougher."}, "notes": ["The response has local fields but no excitons, and keeps r²SCAN's own gap, which is about 7.0 eV on its k-mesh, though a mesh can miss the band edges.", "d is half of χ⁽²⁾, in Voigt's notation with x along a and z along c. Symmetry, and Kleinman's at low frequency, gives the entries that aren't listed, and all change sign in the inverted crystal.", "A powder's d is Kurtz and Perry's root mean square over orientations, which ignores phase matching. The largest d is a size, without its sign.", "Miller's ratio is the powder's d over the cube of the mean linear susceptibility.", "A direction in square brackets is a lattice vector's.", "The remaining notes are on the crystal's structure and ground state.", "The gap of a halide in r²SCAN is typically 25 to 35% too narrow, by our tests."], "values": {"powder_d_pm_per_V": 0.05, "largest_d_with_pump_and_harmonic_polarised_alike_pm_per_V": 0.07, "light_polarised_for_that_d": "along [1 −1 0]", "d_pm_per_V": {"d22": 0.07}, "refractive_indices_for_light_polarised": {"across c": 1.374, "along c": 1.367}, "miller_ratio_pm_per_V": 0.068}, "structure": {"cell": {"a": 6.675, "c": 9.674}, "sites": [["Rb", "2a", 0, 0, 0], ["Zn", "2c", "1/3", "2/3", 0], ["Be", "6k", 0.4561, 0.0559, 0.25], ["F", "6k", 0.4249, 0.2766, 0.25], ["F", "12l", 0.0817, 0.4213, 0.1192]], "relaxed_in": "r²SCAN", "starting_structure": "a calculated one from the Materials Project"}, "ground_state": {"method": "r²SCAN", "program": "dft", "energy_above_hull_meV_per_atom": 0, "magnetic_order": "none"}, "run_times": {"this_property": ["r²SCAN DFPT Raman tensors and χ⁽²⁾ with their ground state (28 atoms, 18 k-points, further k-points of its own for the field's response): 79 s on 16 vCPUs (Intel Xeon)."]}}